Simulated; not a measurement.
{"formula": "Sc8Rh", "space_group": "I4/mmm", "property": "optical response and colour of a metal", "method": {"name": "r²SCAN", "program": "dft", "known_error": "In our tests on 21 metals, its reflectance near 633 nm missed the measured one by 4 percentage points in the median, but by 19 to 28 in copper, TiN and AuAl₂, and in an earlier test by 38 in VN."}, "notes": ["The spectrum is that of independent particles, without local fields or spin–orbit coupling. The free electrons' damping isn't calculated, but taken as 0.1 eV. The transitions between bands are smeared by 0.1 eV, and their lifetimes, which would smooth peaks and dips, are left out.", "A reflectance is a flat surface's at normal incidence, and the colour is that of its mirror reflection in daylight. They and ε are means over polarisations. The film is free-standing and has that mean ε, and the sunlight is AM1.5G. The sphere is far smaller than the wavelength, and a value for a range is a mean over photon energy. The dip is the lowest clear local minimum from 390 to 750 nm, and its place is only rough.", "These are the figures of the magnetic order that is given, and can change much with that order. The plasma energy and colour can be far off if the moments are false.", "The lowest plasmon is taken as the first energy at which ε₁ rises through zero with an ε₂ under 2, or under 5 if that zero is sharp. The strongest peak of energy loss can lie far higher. Over 8 eV ε₁ often grazes zero, so the plasmon can be many eV wide, and another zero could have counted. Its energy hasn't been tested against measurement."], "caution": "The crystal's structure or ground state is in some doubt; see the notes after the results.", "values": {"unscreened_plasma_energy_of_free_electrons_eV": 2.3, "least_unscreened_plasma_energy_over_polarisations_eV": 2.01, "polarisation_of_plasmon_and_onset": "along c", "lowest_plasmon_eV": 12.75, "interband_onset_eV": null, "reflectance_percent": {"450 nm": 38, "550 nm": 47, "633 nm": 54, "650 nm": 55}, "permittivity_at_633_nm": {"ε1": -4.1, "ε2": 13}, "dip_in_reflectance": {"wavelength_nm": 420, "reflectance_percent": 35}, "interband_ε2": {"0.5 eV": 63, "0.75 eV": 42, "1 eV": 33, "1.25 eV": 28, "1.5 eV": 22, "2 eV": 13, "3 eV": 8.5, "5 eV": 5.5}, "plasmonic_quality_−ε1/ε2_at_633_nm": 0.3, "colour_CIELAB": {"L*": 75, "a*": 3, "b*": 12, "C*": 12}, "sunlight_absorbed_by_an_opaque_piece_percent": 45, "daylight_through_a_10_nm_film_percent": 39, "width_of_hyperbolic_range_eV": 0.0, "absorption_of_a_small_sphere_in_water_um2_per_um3": {"400 to 700 nm": 23, "700 to 1350 nm": 6.2}, "mean_interband_ε2_from_800_to_2500_nm": 36}, "structure": {"cell": {"a": 10.81, "c": 3.534}, "sites": [["Sc", "8h", 0.3544, 0.3544, 0], ["Sc", "8i", 0.3369, 0, 0], ["Rh", "2a", 0, 0, 0]], "relaxed_in": "r²SCAN", "starting_structure": "a calculated one from the Alexandria database"}, "ground_state": {"method": "r²SCAN", "program": "dft", "energy_above_hull_meV_per_atom": 120, "magnetic_order": "ferrimagnetic", "kind_of_order_is_decided_in_this_method": false}, "notes_on_the_results": {"notes": ["The free electrons' plasma energy is 2.30 eV (2.0 across c and 2.8 along c). The plasmon is given for light polarised along c, where the crystal conducts best. That polarisation's ε₁ first rises through zero at 2.40 eV, but with an ε₂ of 8.5 that is too damped to count as a plasmon. The lowest zero that is sharp, or has little loss, is the plasmon at 12.75 eV.", "Up to 8 eV, the mean ε₂ of the transitions between bands has a local peak of 13 at 3.6 eV. For light polarised along c, the ε₂ of the transitions between bands is already over 1 at 0.3 eV, the lowest energy that is looked at, so no onset is given. A clear window, in which it stays under 1 just above the plasmon, is looked for only where the plasmon lies under 5 eV.", "Between 0.5 and 5 eV, a small sphere of it in water absorbs with its most prominent peak at 2.77 eV, where its cross-section for each volume is 28 μm² per μm³ and ε is 0.45 + 7.8i for the polarisation that absorbs most. By 5 eV that cross-section has risen further, to 90. The sphere's plasmon needs ε₁ near −3.5 and a small ε₂.", "From 0.3 eV, the lowest energy that is looked at, to 0.50 eV, ε₁ is negative for one polarisation and positive for another, and that is the widest of several such stretches. But to count as hyperbolic it has to be larger in size than ε₂ in both, and no such range is 0.05 eV wide. Within that stretch it comes nearest at 0.30 eV, where ε is 6.5 + 107i across c and −40 + 96i along c.", "The remaining notes are on the crystal's structure and ground state.", "The magnetic order is undecided, since the lowest states are too close to rank with confidence. DFT often gives a metal weak moments that the real one lacks, so this one's may not be real."]}, "run_times": {"this_property": ["r²SCAN single point with independent-particle optics (9 atoms, 648 k-points, 159 bands, k·p interpolation between the k-points, spin-polarised): 1.8 min on 16 vCPUs (Intel Xeon)."]}}